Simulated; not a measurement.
{"material": "amorphous Y₂Zr₂O₇ on monolayer WSe₂", "family": "amorphous insulators on monolayer channels", "design": {"channel": "WSe2", "host": "Zr", "guest": "Y", "share": 0.5, "nitrogen": 0}, "what": "one periodic stack of partly crystallised Y₂Zr₂O₇ and monolayer WSe₂, with two interfaces", "formula": "W12Y22Zr22H8O81Se24", "method": "A stack is periodic, with one perfect trigonal prismatic sheet of 12 formula units between the two faces of a film of the insulator. The film was melted and quenched alone by the learned potential PET-MAD, with every mass set to 25 u, and four hydrogens on each face, which extra anions balance (two H₂O in an oxide). Restraints kept it within 21 Å, the anions apart, and each hydrogen on an anion near its face. That potential, with D3's dispersion, laid the sheet on the film and set the stack's height. Then r²SCAN+rVV10 relaxed its atoms for up to about eight steps at Γ, and r²SCAN at one other k-point lined up the sheet and the film's middle by the potentials at their atoms. The insulator's edges are medians over 6 cells of the glass alone, which PET-MAD quenched and r²SCAN relaxed. They are from PBE0 with 1/ε∞ of exact exchange, in one snapshot of PET-MAD's zero-point and 300 K vibrations. The sheet is cut from the 2H crystal, as r²SCAN+rVV10 relaxes that. Its edges are the free sheet's in HSE06, each moved as spin–orbit coupling moves r²SCAN's. The code is our DFT code, but for the crystal, the spin–orbit shifts and the glass's ε∞, which are VASP's.", "check_against_measurements": {"summary": "This method failed its check, against 20 barriers for holes by photoemission on MoS₂ and WS₂ of one or more layers. A change of insulator was 1.31 eV off (root mean square), where 0.5 was allowed and predicting no change gives 1.28. The values were 1.0 eV off, and the worst, one each of TiO₂ and ZnO, 2.5 eV. Three changes of channel on silica were 0.95 eV off, against 0.57. Six conduction edges by internal photoemission were from 0.4 eV too low to 1.4 eV too high. These figures are from before hydrogen was tethered to the anions in the melt. The channel's gap, which the barrier for electrons subtracts, is unchecked, as are the density, the permittivity and the bonds.", "properties": {}}, "caveats": ["The barriers rest on the dipoles of the film's faces, which the potential and the assumed amount of hydrogen set, and the standard errors leave that out. The potential feels no long-range field, and nothing keeps a film unpolarised. So a stack's barriers are for the film's middle, between faces whose own can differ by 2 eV. An insulator that is grown on a sheet may meet it quite differently, and its screening of the sheet's gap isn't included.", "A stack has a gap if r²SCAN gives it over 0.3 eV at its one k-point. The others are averaged in, and the mean is unsound if they are the majority.", "By our own rule, a cell is partly crystallised if its cations' strongest Bragg peak is over half a perfect crystal's. Glassy ones have 0.15 to 0.4 of it, and some lie between.", "The hybrid's gaps of these glasses can miss those of real films by about 2 eV either way. Silica's is 9.9 eV against a measured 8.9 (Afanas'ev and Stesmans, 2000).", "The quick quench leaves defects in some films, such as molecules of water, or silicon with under four anions."], "this_stack": {"electron_barrier_ev": 1.953, "hole_barrier_ev": 2.01, "r2scan_gap_at_one_k_point_ev": 2.196}, "mean_of_all_stacks": {"electron_barrier_ev": 1.935, "hole_barrier_ev": 2.029, "percent_with_a_gap": 100.0}, "partly_crystallised": true, "strongest_bragg_peak_of_the_cations": 0.505, "closest_pair_across_without_hydrogen": {"atoms": "Se–O", "angstrom": 2.82}, "hydrogens_on_no_anion": 0, "oxygens_with_two_or_more_hydrogens": 0, "quench_ps": 13.8, "structure_from_learned_potential": {"lattice_angstrom": [[11.424, 0.0, 0.0], [-5.712, 9.894, 0.0], [0.0, 0.0, 24.828]], "sites_fractional": [["W", 0.1631, 0.676, 0.0741], ["Se", 0.8327, 0.3402, 0.0096], ["Se", 0.8293, 0.3412, 0.1423], ["W", 0.3294, 0.0095, 0.0739], ["Se", 0.9952, 0.6758, 0.0068], ["Se", 0.9968, 0.6766, 0.1411], ["W", 0.1636, 0.1763, 0.0747], ["Se", 0.8293, 0.8439, 0.0074], ["Se", 0.83, 0.8436, 0.1422], ["W", 0.3292, 0.5093, 0.0746], ["Se", 0.9965, 0.176, 0.0083], ["Se", 0.9982, 0.1754, 0.1422], ["W", 0.4952, 0.842, 0.0743], ["Se", 0.1623, 0.5081, 0.0077], ["Se", 0.1642, 0.5113, 0.1421], ["W", 0.4934, 0.3416, 0.074], ["Se", 0.1624, 0.0094, 0.0072], ["Se", 0.1632, 0.0089, 0.1413], ["W", 0.6621, 0.6797, 0.0747], ["Se", 0.3284, 0.3427, 0.0071], ["Se", 0.3298, 0.3429, 0.1418], ["W", 0.8297, 0.0094, 0.0753], ["Se", 0.4956, 0.676, 0.0069], ["Se", 0.4946, 0.676, 0.1418], ["W", 0.6628, 0.1748, 0.075], ["Se", 0.3296, 0.8426, 0.007], ["Se", 0.3292, 0.8435, 0.1411], ["W", 0.8321, 0.509, 0.0743], ["Se", 0.4981, 0.1776, 0.0072], ["Se", 0.4957, 0.1763, 0.141], ["W", 0.9956, 0.843, 0.0743], ["Se", 0.6626, 0.5122, 0.0094], ["Se", 0.6635, 0.5101, 0.1382], ["W", 0.9988, 0.3425, 0.0761], ["Se", 0.6635, 0.009, 0.0081], ["Se", 0.6611, 0.008, 0.1416], ["Y", 0.1806, 0.1033, 0.3954], ["O", 0.8575, 0.9236, 0.6415], ["O", 0.5433, 0.3491, 0.4576], ["Zr", 0.8293, 0.3725, 0.4137], ["O", 0.2757, 0.5073, 0.2887], ["O", 0.9831, 0.5569, 0.3784], ["O", 0.0713, 0.8813, 0.673], ["O", 0.646, 0.6097, 0.4968], ["Zr", 0.6205, 0.2775, 0.8735], ["Y", 0.3347, 0.7866, 0.552], ["O", 0.3439, 0.1619, 0.6594], ["Y", 0.494, 0.1051, 0.6118], ["O", 0.0788, 0.0812, 0.3051], ["O", 0.978, 0.1849, 0.6873], ["O", 0.8306, 0.0804, 0.2433], ["Y", 0.362, 0.1028, 0.743], ["O", 0.36, 0.3168, 0.7472], ["Zr", 0.1616, 0.2887, 0.3041], ["O", 0.3635, 0.8779, 0.4334], ["O", 0.2887, 0.6618, 0.7145], ["O", 0.9583, 0.0079, 0.4154], ["Y", 0.4702, 0.1237, 0.4576], ["Zr", 0.8325, 0.5943, 0.8772], ["Zr", 0.664, 0.7403, 0.6817], ["O", 0.0491, 0.7808, 0.4739], ["O", 0.8289, 0.4338, 0.4918], ["O", 0.8367, 0.5848, 0.5865], ["Zr", 0.4549, 0.3754, 0.659], ["O", 0.1975, 0.7505, 0.3138], ["Zr", 0.1654, 0.9515, 0.5251], ["Y", 0.1555, 0.7391, 0.6725], ["Zr", 0.1456, 0.4322, 0.6091], ["Y", 0.8078, 0.5731, 0.3193], ["O", 0.8071, 0.2676, 0.8481], ["Zr", 0.1275, 0.5542, 0.3167], ["O", 0.2581, 0.1008, 0.4724], ["O", 0.81, 0.0912, 0.7766], ["O", 0.4858, 0.5672, 0.6865], ["Zr", 0.9249, 0.7989, 0.6085], ["O", 0.9145, 0.7874, 0.2883], ["O", 0.7528, 0.4276, 0.9208], ["Y", 0.9401, 0.4462, 0.7819], ["O", 0.6255, 0.4672, 0.26], ["Zr", 0.5001, 0.2489, 0.3062], ["O", 0.4697, 0.5634, 0.8033], ["O", 0.7308, 0.3425, 0.3439], ["O", 0.5921, 0.2097, 0.5353], ["O", 0.6047, 0.3367, 0.6265], ["O", 0.7432, 0.4668, 0.8166], ["O", 0.6152, 0.4445, 0.7176], ["O", 0.0056, 0.3367, 0.3024], ["Y", 0.7373, 0.9265, 0.5696], ["Zr", 0.5571, 0.5112, 0.4232], ["Y", 0.7506, 0.122, 0.6896], ["Y", 0.7962, 0.483, 0.6709], ["O", 0.5186, 0.7985, 0.5219], ["Zr", 0.0056, 0.1746, 0.7631], ["O", 0.4952, 0.6217, 0.3683], ["O", 0.7458, 0.7783, 0.765], ["O", 0.4052, 0.1533, 0.3717], ["O", 0.2318, 0.604, 0.3899], ["Y", 0.465, 0.7516, 0.428], ["O", 0.1826, 0.639, 0.4885], ["O", 0.9569, 0.5371, 0.2675], ["O", 0.6924, 0.6504, 0.8771], ["O", 0.3554, 0.9872, 0.5399], ["O", 0.0972, 0.3728, 0.7801], ["Zr", 0.7913, 0.1997, 0.2867], ["Y", 0.1143, 0.1001, 0.6584], ["Zr", 0.6677, 0.0313, 0.8384], ["O", 0.8735, 0.8449, 0.5369], ["O", 0.5463, 0.4327, 0.3482], ["O", 0.8145, 0.6904, 0.6778], ["Y", 0.3053, 0.4911, 0.7401], ["Y", 0.7946, 0.2307, 0.5289], ["Zr", 0.4376, 0.8618, 0.7194], ["O", 0.1969, 0.3084, 0.3817], ["O", 0.3093, 0.5805, 0.5779], ["O", 0.7586, 0.6227, 0.3996], ["O", 0.053, 0.5338, 0.6283], ["O", 0.1099, 0.7811, 0.5817], ["Y", 0.1692, 0.4434, 0.4518], ["O", 0.634, 0.7155, 0.6004], ["O", 0.6175, 0.8871, 0.689], ["Zr", 0.6296, 0.7453, 0.8276], ["O", 0.5651, 0.0868, 0.8873], ["O", 0.0091, 0.5807, 0.8584], ["O", 0.7181, 0.9171, 0.8753], ["O", 0.3495, 0.3203, 0.2824], ["O", 0.2785, 0.8892, 0.7432], ["O", 0.4627, 0.4307, 0.5792], ["O", 0.532, 0.0752, 0.706], ["Y", 0.9574, 0.8085, 0.7484], ["O", 0.9557, 0.302, 0.4269], ["O", 0.3729, 0.8636, 0.6369], ["O", 0.6115, 0.1747, 0.2667], ["O", 0.3958, 0.539, 0.4675], ["O", 0.0383, 0.3701, 0.5418], ["O", 0.4947, 0.3661, 0.8785], ["Zr", 0.4732, 0.5303, 0.2992], ["Y", 0.6432, 0.4238, 0.5398], ["O", 0.6951, 0.1694, 0.4413], ["O", 0.3416, 0.0717, 0.2616], ["Zr", 0.491, 0.6031, 0.5447], ["O", 0.7057, 0.1016, 0.603], ["O", 0.8314, 0.0738, 0.5067], ["Y", 0.845, 0.9401, 0.2967], ["O", 0.512, 0.2281, 0.8033], ["O", 0.0989, 0.0227, 0.5806], ["Y", 0.0031, 0.5865, 0.5384], ["O", 0.5335, 0.8642, 0.7973], ["O", 0.2359, 0.3482, 0.6558], ["O", 0.0849, 0.0534, 0.7539], ["O", 0.1335, 0.8958, 0.3766], ["O", 0.6876, 0.8647, 0.4277], ["O", 0.6328, 0.7241, 0.2709], ["O", 0.8259, 0.3322, 0.7137], ["O", 0.9807, 0.625, 0.733], ["Zr", 0.5329, 0.4196, 0.79], ["Zr", 0.1686, 0.7538, 0.4117], ["Zr", 0.8173, 0.0663, 0.4255], ["O", 0.7761, 0.0703, 0.3444], ["Y", 0.1355, 0.8977, 0.2908], ["O", 0.9703, 0.7953, 0.842], ["Y", 0.8485, 0.7968, 0.4528], ["H", 0.6633, 0.7154, 0.2356], ["H", 0.9728, 0.571, 0.2311], ["H", 0.4015, 0.0428, 0.2468], ["H", 0.6424, 0.4712, 0.2216], ["H", 0.9579, 0.8654, 0.8578], ["H", 0.5212, 0.443, 0.9017], ["H", 0.0909, 0.6666, 0.8545], ["H", 0.8554, 0.299, 0.8819]]}, "structure_after_r2scan": {"lattice_angstrom": [[11.424, 0.0, 0.0], [-5.712, 9.894, 0.0], [0.0, 0.0, 24.828]], "sites_fractional": [["W", 0.2209, 0.7557, 0.0756], ["Se", 0.8909, 0.4222, 0.0087], ["Se", 0.8859, 0.4204, 0.1419], ["W", 0.3848, 0.087, 0.0755], ["Se", 0.0541, 0.756, 0.0079], ["Se", 0.0546, 0.7567, 0.1429], ["W", 0.2209, 0.2559, 0.0758], ["Se", 0.8873, 0.9237, 0.0077], ["Se", 0.887, 0.9235, 0.143], ["W", 0.3879, 0.5899, 0.0755], ["Se", 0.0547, 0.2563, 0.0086], ["Se", 0.054, 0.2547, 0.1437], ["W", 0.5536, 0.9228, 0.0744], ["Se", 0.2207, 0.5888, 0.0085], ["Se", 0.2219, 0.59, 0.1434], ["W", 0.5539, 0.4225, 0.0746], ["Se", 0.2196, 0.0892, 0.0081], ["Se", 0.2194, 0.0883, 0.1432], ["W", 0.721, 0.7582, 0.0751], ["Se", 0.3866, 0.423, 0.0082], ["Se", 0.3889, 0.4236, 0.1429], ["W", 0.8871, 0.0895, 0.0756], ["Se", 0.5535, 0.7556, 0.0074], ["Se", 0.5543, 0.7577, 0.1426], ["W", 0.7198, 0.2549, 0.0743], ["Se", 0.3858, 0.9215, 0.0076], ["Se", 0.3879, 0.922, 0.1426], ["W", 0.8886, 0.5891, 0.0751], ["Se", 0.5502, 0.2525, 0.0083], ["Se", 0.553, 0.2546, 0.1419], ["W", 0.0528, 0.9225, 0.0753], ["Se", 0.7227, 0.5921, 0.0084], ["Se", 0.7219, 0.591, 0.1413], ["W", 0.0558, 0.4224, 0.0764], ["Se", 0.7214, 0.0891, 0.0071], ["Se", 0.7192, 0.0891, 0.1419], ["Y", 0.173, 0.0667, 0.3878], ["O", 0.8498, 0.9085, 0.6406], ["O", 0.5144, 0.3225, 0.4614], ["Zr", 0.8159, 0.3523, 0.4146], ["O", 0.2688, 0.482, 0.2905], ["O", 0.9745, 0.5395, 0.3783], ["O", 0.0442, 0.8556, 0.6693], ["O", 0.6377, 0.5927, 0.4966], ["Zr", 0.5961, 0.2602, 0.8746], ["Y", 0.3251, 0.7757, 0.5469], ["O", 0.3207, 0.1399, 0.6621], ["Y", 0.4674, 0.0825, 0.6143], ["O", 0.0792, 0.0575, 0.3019], ["O", 0.9596, 0.1616, 0.6901], ["O", 0.8383, 0.0676, 0.2464], ["Y", 0.3271, 0.0819, 0.7459], ["O", 0.3334, 0.2999, 0.7488], ["Zr", 0.1576, 0.2656, 0.3047], ["O", 0.3505, 0.8503, 0.4453], ["O", 0.2698, 0.6462, 0.7136], ["O", 0.9368, 0.9707, 0.4023], ["Y", 0.4499, 0.0967, 0.4605], ["Zr", 0.8052, 0.5753, 0.8753], ["Zr", 0.6428, 0.719, 0.6819], ["O", 0.0251, 0.7491, 0.4724], ["O", 0.811, 0.4106, 0.493], ["O", 0.8128, 0.5507, 0.5898], ["Zr", 0.4277, 0.3523, 0.6592], ["O", 0.1584, 0.6902, 0.2759], ["Zr", 0.1343, 0.9372, 0.529], ["Y", 0.1363, 0.7177, 0.6706], ["Zr", 0.1401, 0.4185, 0.6049], ["Y", 0.7921, 0.5487, 0.3199], ["O", 0.7848, 0.2525, 0.849], ["Zr", 0.1112, 0.5266, 0.3146], ["O", 0.229, 0.0519, 0.4663], ["O", 0.7977, 0.0759, 0.7794], ["O", 0.4646, 0.5514, 0.6827], ["Zr", 0.8901, 0.7577, 0.6094], ["O", 0.9071, 0.762, 0.2891], ["O", 0.7276, 0.4139, 0.9219], ["Y", 0.9228, 0.4248, 0.7823], ["O", 0.615, 0.4384, 0.2578], ["Zr", 0.4963, 0.2274, 0.307], ["O", 0.4481, 0.5501, 0.8], ["O", 0.7114, 0.3168, 0.3474], ["O", 0.5764, 0.1837, 0.5375], ["O", 0.5778, 0.3126, 0.6278], ["O", 0.7158, 0.4441, 0.8163], ["O", 0.5847, 0.4227, 0.7187], ["O", 0.0055, 0.314, 0.3046], ["Y", 0.7328, 0.914, 0.5692], ["Zr", 0.5433, 0.4875, 0.4239], ["Y", 0.7343, 0.1004, 0.6908], ["Y", 0.7648, 0.4552, 0.6749], ["O", 0.5159, 0.7855, 0.5255], ["Zr", 0.9929, 0.1542, 0.765], ["O", 0.4823, 0.5969, 0.37], ["O", 0.7282, 0.7663, 0.7634], ["O", 0.4003, 0.1318, 0.373], ["O", 0.223, 0.5946, 0.388], ["Y", 0.4565, 0.7323, 0.4277], ["O", 0.1641, 0.6123, 0.4903], ["O", 0.907, 0.4601, 0.272], ["O", 0.6636, 0.6284, 0.8728], ["O", 0.3275, 0.97, 0.5438], ["O", 0.0778, 0.3534, 0.7799], ["Zr", 0.7909, 0.1871, 0.2855], ["Y", 0.0853, 0.073, 0.6558], ["Zr", 0.6489, 0.0173, 0.8393], ["O", 0.8934, 0.8412, 0.5363], ["O", 0.5424, 0.4155, 0.3482], ["O", 0.7892, 0.664, 0.6814], ["Y", 0.2822, 0.4738, 0.7383], ["Y", 0.7826, 0.2087, 0.5284], ["Zr", 0.418, 0.8478, 0.7181], ["O", 0.1878, 0.2771, 0.383], ["O", 0.3044, 0.5719, 0.577], ["O", 0.7476, 0.5935, 0.4022], ["O", 0.046, 0.5176, 0.6247], ["O", 0.0777, 0.7613, 0.5811], ["Y", 0.1576, 0.4214, 0.4506], ["O", 0.6471, 0.6977, 0.5984], ["O", 0.5971, 0.8662, 0.6865], ["Zr", 0.6076, 0.7312, 0.825], ["O", 0.5466, 0.0718, 0.8893], ["O", 0.9836, 0.5638, 0.8569], ["O", 0.6922, 0.8973, 0.8755], ["O", 0.3458, 0.2981, 0.2834], ["O", 0.2534, 0.8694, 0.7409], ["O", 0.4452, 0.414, 0.5795], ["O", 0.5128, 0.0562, 0.7057], ["Y", 0.9396, 0.7872, 0.7478], ["O", 0.9454, 0.2838, 0.4253], ["O", 0.3523, 0.845, 0.6351], ["O", 0.6102, 0.1591, 0.2648], ["O", 0.3865, 0.5251, 0.4692], ["O", 0.0289, 0.3524, 0.5385], ["O", 0.4673, 0.347, 0.8793], ["Zr", 0.4646, 0.5082, 0.2994], ["Y", 0.6215, 0.3959, 0.5414], ["O", 0.6857, 0.1488, 0.4432], ["O", 0.3384, 0.0469, 0.2634], ["Zr", 0.4844, 0.5905, 0.5456], ["O", 0.7028, 0.0833, 0.6033], ["O", 0.8298, 0.0564, 0.5052], ["Y", 0.8507, 0.926, 0.3027], ["O", 0.4826, 0.2067, 0.8051], ["O", 0.1198, 0.0655, 0.574], ["Y", 0.9848, 0.564, 0.5391], ["O", 0.5158, 0.8542, 0.7954], ["O", 0.2174, 0.3324, 0.6564], ["O", 0.0733, 0.0314, 0.7544], ["O", 0.1456, 0.8594, 0.3677], ["O", 0.6763, 0.8468, 0.4294], ["O", 0.6336, 0.6969, 0.2743], ["O", 0.8038, 0.3094, 0.715], ["O", 0.96, 0.602, 0.7323], ["Zr", 0.5058, 0.4005, 0.7917], ["Zr", 0.1499, 0.7252, 0.4194], ["Zr", 0.8086, 0.048, 0.4237], ["O", 0.7641, 0.0556, 0.3448], ["Y", 0.1278, 0.8611, 0.2817], ["O", 0.9458, 0.7771, 0.842], ["Y", 0.8329, 0.7715, 0.4521], ["H", 0.6782, 0.6866, 0.243], ["H", 0.9355, 0.5038, 0.2374], ["H", 0.4019, 0.0252, 0.2467], ["H", 0.6293, 0.4334, 0.2199], ["H", 0.9355, 0.8493, 0.8571], ["H", 0.4933, 0.4237, 0.9027], ["H", 0.0633, 0.6513, 0.8527], ["H", 0.8336, 0.2832, 0.8827]]}, "definitions": "The barrier for holes is the channel's valence edge less the insulator's, and that for electrons is the insulator's conduction edge less the channel's. By our own rule, the glass's valence edge passes over one filled level for every 20 anions, which in oxides usually puts it 0.2 to 0.7 eV under the highest, and with nitrogen can put it further. Its conduction edge passes over up to as many empty levels that are spread over fewer than ten atoms.", "run_times": ["r²SCAN and HSE06 on the channel in our DFT code, 2 runs (3 to 12 atoms): 24 to 45 s each on 16 vCPUs (AMD EPYC, Intel Xeon).", "melt, quench and vibrations of the glass with PET-MAD, 6 runs (99 atoms): 1,968 to 2,516 s each on 4 vCPUs (AMD EPYC).", "r²SCAN relaxation of the glass in our DFT code, 6 runs (99 atoms): 97 to 996 s each on 16 vCPUs (AMD EPYC, Intel Xeon).", "levels of the glass in our DFT code, once with HSE06 and twice with dielectric-dependent PBE0, 6 runs (99 atoms): 216 to 471 s each on 16 vCPUs (AMD EPYC, Intel Xeon).", "melt and quench of the film with PET-MAD, 16 runs (133 atoms): 1,495 to 4,224 s each on 4 vCPUs (AMD EPYC).", "relaxation of the sheet on the film with PET-MAD and D3, 16 runs (169 atoms): 485 to 996 s each on 4 vCPUs (AMD EPYC).", "r²SCAN+rVV10 relaxation of the stack in our DFT code, 16 runs (169 atoms): 69 to 184 s each on 16 vCPUs (AMD EPYC, Intel Xeon)."]}